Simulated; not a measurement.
{"title": "Selective deposition: Mo(CO)₆ [hexacarbonylmolybdenum] on a layer of the inhibitor Hacac [acetylacetone (enol)] on bare W(110)", "layer": {"each_molecule_binds_by": "Hacac → C₅H₇O₂* + ½ H₂", "molecules_in_the_full_cell": 4, "molecules_per_nm2": 2.7, "note": "The layer is taken as given here, whether or not it would form and last at a process's temperature."}, "notation": "A star marks what is bound to the surface, and an inhibitor's group is written as its formula in square brackets.", "series": [{"series": "Selective deposition: Mo(CO)₆ [hexacarbonylmolybdenum] on a layer of Hacac [acetylacetone (enol)] on each surface", "what_changes": "the surface"}, {"series": "Selective deposition: each precursor on a layer of Hacac [acetylacetone (enol)] on bare W(110)", "what_changes": "the precursor"}, {"series": "Selective deposition: Mo(CO)₆ [hexacarbonylmolybdenum] on a layer of each inhibitor on bare W(110)", "what_changes": "the inhibitor"}], "method": {"slab": "The slab was cut from the bulk crystal, with 4 atomic layers. The lowest 2 are held at the bulk's places. Its pattern was then repeated in a wider cell. Learned potentials proposed the layer's packing. For this record DFT relaxed all but the 42 held atoms of the slab's 140 (W₈₄C₂₀H₂₈O₈), in a periodic cell of 12.94 by 12.94 Å at 118° (1.48 nm²) that is 30 Å high. Those atoms and that height are the full layer's.", "dft": "Plane-wave PAW DFT, with a cutoff of 540 eV (around which the plane waves fade out), a 2×2 mesh of k-points shifted from Γ by 0.5 and 0.5 of a step, Gaussian smearing of 0.2 eV and a dipole correction. Each gas is one molecule in a box, at the same cutoff. Structures were converged on r²SCAN+rVV10's own forces, to 0.05 eV/Å, or at worst 0.1, unless a doubt says otherwise, by our optimiser, in which a learned potential only chooses the next point. Each energy is then a single point with a search for lower electronic states, magnetic ones included. The values in optB88-vdW and rev-vdW-DF2 are such single points on r²SCAN+rVV10's structures, and not those methods' own minima or saddles.", "search": "The structures were proposed by the potential PET-MAD (PET-MAD-S 1.6, learned from r²SCAN without spin), with D3(BJ) added. For binding, the whole precursor was dropped on the layer from up to 32 starts, and the lowest were briefly annealed with the layer. A reaction's own start counts as bound too, unless the potential's way in to it has a hump that would hinder it. A lower start behind such a hump is noted, or listed as a reaction if it binds by over 1.8 eV. Each search's energies count from the lowest, in DFT, of a few forms of the layer alone, among them any lower one that it had itself made. These reactions were searched, unless a note says otherwise: the sort that is fastest on the clean face and up to two others, at the roomiest places that the layer leaves, and the likeliest of a few sorts of attack on the inhibitor. For each, the precursor was lowered into the layer from up to 32 starts, held with its bonds half made, and annealed. The lowest structures were climbed to saddles, or scanned along those bonds. Where the top was low, the precursor was also drawn back out by stages, to look for a higher point on its way in. DFT then converged the best path's top and its products, but didn't follow the path between them. A saddle has a negative curvature in DFT along the reacting bonds, and may have soft unstable motions besides. Where none was reached, the top is a structure that springs held, without the springs' energy, which can lie above or below the true saddle. Where the way in has a top too, the values are for the one whose free energy at 500 K is estimated to be higher, and each rate takes whichever is higher by its own method and temperature. A second learned potential also annealed some of the best structures, and its structure is used where DFT found that clearly lower. A lower pose or path, or another reaction altogether, may exist.", "states": "All of these are r²SCAN+rVV10's, unless a key names another method. An atom's number is its place in the cell, and a bonded neighbour is any atom within about 1.3 times the sum of the covalent radii, which at a saddle can be a mere contact. Energies count from the surface before the step, with any arriving gas far away. The dipole is the whole cell's, and is positive where its positive end is on top. The room above a site is the mean distance to the inhibitors' nearest heavy atom from points 1.5, 3 and 4.5 Å above it, each counted up to 6 Å. Positions are those of the precursor and the atoms that hold it, with the vacuum along +z.", "rates": "Rates are by transition-state theory, from each named method's energies on r²SCAN+rVV10's structures, with a value for each temperature. The spread is the range of the methods' logarithms. rev-vdW-DF2 and optB88-vdW are close kin, so their agreement shows little. Gases are ideal, with their translation, rigid rotation, symmetry number and spin. Estimated vibrations come from a rule of ours, which turns a gas's rigid motions into soft vibrations and is fitted to calculated ones, so their prefactors are only typical ones. On 919 calculated states, most of them outside that fit, it misses the free energy's thermal part by 12% on average (about 13-fold in a rate at 280 °C), and by far more with bulky ligands, so it's shifted to match a like calculated state where there is one. For a bulky precursor that is bonded or reacting on an insulator's layer, that shift instead comes from fits of ours to how tightly its structure is held, made on about 4,000 calculated states. With each face left out in turn, they miss those states' thermal part by 5% on average (about threefold in a rate at 250 °C). They're less sure in the most crowded states, and at a top that is no saddle. On a conductor's layer the same fits are used, and are less sure, since they were made on insulators. They're corrected there by half of their mean miss on the clean face, for that precursor or else for others. Every site is taken to cover 0.2 nm², to match the calculated one, to ignore its neighbours and to trap each molecule that strikes it while it's empty. Desorption follows from that by detailed balance. “At once” marks a constant over kT/h, about 10¹³ s⁻¹, where this theory fails and no spread is given. A reaction's rate is how fast an unreacted site is converted for good, if that were its only reaction. A product can fall back until its by-product leaves, or until a further step uses it up, which is assumed to take a second. Only the time that a site spends unreacted is counted, so a rate can exceed that step's. The rate includes the wait for a molecule, so it can't exceed the collisions, and methods that all reach that limit may still differ on the barrier. Tunnelling, other conformers and a weakly bound molecule's free gliding are left out, so the spread isn't the whole error. These are single steps on an ideal face, and not rates of growth."}, "known_errors": ["A second check judged r²SCAN+rVV10's mean errors by pass marks that we fixed beforehand. Its measurements are mostly of small molecules, and its desorptions mostly of weakly bound ones, near 200 K. The 55 free-energy barriers to desorption from metals were 22% off, mostly too high, which passes, but is no better than guessing one value for all (rev-vdW-DF2 was 30% off, mostly too low, and misses). Without Au and Ag r²SCAN+rVV10's error is 32%, which would miss. The 31 on bare oxides and graphite were 18% off, which passes (rev-vdW-DF2 was 29% off, and misses). The 20 prefactors of desorption were 1.5 decades off, mostly too high, which only just passes, but is no better than guessing one value for all. The 16 free-energy barriers to a first reaction on metals were 26% off, mostly too low, which misses (rev-vdW-DF2 was 26% off, mostly too low, and misses). The 14 free-energy barriers to a layer's decomposition on metals were 51% off, mostly too high, which misses, and is no better than guessing one value for all (rev-vdW-DF2 was 50% off, and misses). The worst was four times too high, in a perfect layer that left its fragments no free site, and 3 more layers gave no value. The 10 chances that a precursor reacts at a collision were 4.2 decades off, too high in 8, which misses, and is no better than guessing one value for all (rev-vdW-DF2 was 4.0 decades off, too high in 8, and misses). About half of those references are our estimates from the dose that saturates a face, whereas the calculation is for its best site. The 12 chances that H₂ or CH₄ reacts at a collision with a metal were 1.6 decades off, too high in 12, which passes (rev-vdW-DF2 was 1.0 decades off, too high in 10, and passes). The 43 full layers' densities were 27% off, which misses. On metals the outcome was right for 42 of 43 molecules that react on heating, and 18 of 27 that leave whole, which misses. Another 5 of its slowest cases hadn't ended. No rate was checked for a precursor of Mo, Ru or Hf, on a native oxide, or for any precursor on a layer.", "The layer is one packing in a small periodic cell, on an ideal slab, and a missing molecule repeats in every cell. A real layer has a range of gaps, and boundaries and dirt, and can spread aside to make room. A co-reactant can also change it, as by hydrolysing a silane's remaining ligands. So these numbers don't say whether a real film grows. No barrier in a layer has been checked against a measurement.", "Forty cases on layers were searched again, from another seed and with twice the effort. In r²SCAN+rVV10, 76 bound states moved by 0.06 eV on average (5% of the binding), and three were lower by 0.2 to 0.9 eV. 126 reactions' tops moved by 0.15 eV (13% of their mean distance from the gas's level): 12 were lower by 0.2 to 1.3 eV, and 14 higher by 0.2 to 1.0. Both searches share their potentials and their rules for sites, and can miss the same path.", "Outside the rates, energies are electronic ones, extrapolated to no smearing, with no zero-point, thermal or entropy terms and no spin–orbit coupling. They hold for this slab and coverage, and the slab's size wasn't varied for this case.", "These are calculated steps on ideal slabs, and no forecast of whether or where a film grows, even where the methods agree. A rule that we built on such steps called 22 of 50 published cases of selective deposition rightly (44%), where always saying “no selectivity” gets 25."], "on_the_layer_with_one_molecule_missing": {"the_layer_alone": {"room_above_the_roomiest_site_Å": 3.9, "work_function_eV": 3.65, "dipole_e_Å": 1.14}, "binding": {"doubts": ["Some of these results are doubtful; see the notes after them."], "value": {"quantity": "adsorption energy of the whole precursor, which is negative where it binds", "eV": {"r²SCAN+rVV10": -5.46, "optB88-vdW": -4.48, "rev-vdW-DF2": -4.81}, "agreement": "The slab's 3 methods with dispersion agree on the sign, and span 0.98 eV, or 18% of r²SCAN+rVV10's value."}, "held_by": "bonding of its C to the face's W, bonding of its O to the face's W and bonding of its Mo to the face's W", "shortest_distances_Å": {"its C to the face's W": 2.08}, "height_of_its_Mo_above_the_undisturbed_layer's_highest_heavy_atom_Å": -0.7, "bader_charge_of_the_bound_molecule_e": -3.71, "notes_on_the_results": {"doubts": ["It counts as whole here, but has taken so much charge from the surface that it has all but reacted."]}}, "reactions": [{"sort": "scission of its Mo–CO bond", "equation": "Mo(CO)₆ → Mo(CO)₅* + CO*"}], "not_searched": ["No further reaction was searched, since in the learned potential the precursor reacts freely with the face itself."], "note_on_the_rates": "The bound precursor hardly leaves at these temperatures, so its metal is taken up however slowly it then reacts.", "rates": {"celsius": [150, 250, 350], "gas_pressure_Pa": 10, "log10_collisions_with_a_site_per_second": [4.2, 4.2, 4.1], "the_whole_molecule": {"vibrations": "estimated", "entropy_of_adsorption_J_per_mol_K_at_250_C_and_1_bar": -238, "desorption": {"log10_prefactor_per_second_at_250_C": 20.4, "arrhenius_activation_energy_eV_at_250_C": {"r²SCAN+rVV10": 5.41, "rev-vdW-DF2": 4.76, "optB88-vdW": 4.43}, "log10_rate_constant_per_second": {"r²SCAN+rVV10": [-44.1, -31.7, -23.4], "rev-vdW-DF2": [-36.3, -25.4, -18.1], "optB88-vdW": [-32.4, -22.3, -15.5], "spread": [11.7, 9.4, 7.9]}}, "log10_share_of_sites_taken_if_it_did_not_react": {"r²SCAN+rVV10": [0.0, 0.0, 0.0], "rev-vdW-DF2": [0.0, 0.0, 0.0], "optB88-vdW": [0.0, 0.0, 0.0], "spread": [0.0, 0.0, 0.0]}}, "reactions": [{"equation": "Mo(CO)₆ → Mo(CO)₅* + CO*"}]}}, "run_times": ["annealing of the layer with the learned potential PET-MAD and D3(BJ), 2 runs (126 to 140 atoms): 385 to 416 s each on 16 vCPUs (AMD EPYC).", "search for the precursor's poses on the layer with the learned potential PET-MAD and D3(BJ), 2 runs (139 to 153 atoms): 505 to 764 s each on 16 vCPUs (AMD EPYC, Intel Xeon).", "search for the precursor's reaction in the layer with the learned potential PET-MAD and D3(BJ), 3 runs (139 to 153 atoms): 1,847 to 4,096 s each on 16 vCPUs (AMD EPYC, Intel Xeon).", "r²SCAN+rVV10 relaxation of a molecule in the DFT code, with the learned potential PET-MAD choosing the steps, 2 runs (2 to 13 atoms): 14 to 85 s each on 8 vCPUs (AMD EPYC).", "r²SCAN+rVV10 single point of a molecule in the DFT code, with a search for lower electronic states, 2 runs (2 to 13 atoms): 18 to 46 s each on 8 vCPUs (AMD EPYC).", "r²SCAN+rVV10 relaxation, with the learned potential PET-MAD choosing the steps, 13 runs (126 to 153 atoms): 63 to 703 s each on 16 vCPUs (AMD EPYC).", "anneals by molecular dynamics, and relaxations with a learned potential, and not DFT, 6 runs (139 to 153 atoms): 93 to 199 s each on one shared H100.", "r²SCAN+rVV10 single point, with a search for lower electronic states, 13 runs (126 to 153 atoms): 919 to 2,125 s each on 16 vCPUs (AMD EPYC, Intel Xeon).", "r²SCAN+rVV10 search for a saddle in the DFT code, with the learned potential PET-MAD choosing the steps, 5 runs (139 to 153 atoms): 425 to 1,678 s each on 16 vCPUs (AMD EPYC, Intel Xeon).", "r²SCAN+rVV10 held relaxation, with the learned potential PET-MAD choosing the steps (153 atoms): 378 s on 16 vCPUs (AMD EPYC).", "rev-vdW-DF2 single point, with a search for lower electronic states, 13 runs (126 to 153 atoms): 459 to 3,063 s each on 16 vCPUs (AMD EPYC, Intel Xeon).", "optB88-vdW single point, with a search for lower electronic states, 13 runs (126 to 153 atoms): 388 to 3,208 s each on 16 vCPUs (AMD EPYC, Intel Xeon).", "rev-vdW-DF2 single point of a molecule in the DFT code, with a search for lower electronic states, 2 runs (2 to 13 atoms): 12 to 25 s each on 8 vCPUs (AMD EPYC).", "optB88-vdW single point of a molecule in the DFT code, with a search for lower electronic states, 2 runs (2 to 13 atoms): 10 to 25 s each on 8 vCPUs (AMD EPYC)."]}